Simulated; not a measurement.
{"formula": "NiIrSe6", "space_group": "P-1", "property": "altermagnetism and spin splitting", "method": {"name": "r²SCAN", "program": "dft", "known_error": "Its classing of a given order agreed with a second analysis for all 137 antiferromagnets in our tests, so it is as sure as the calculated order and structure."}, "notes": ["These values belong to the calculated collinear order, which may well not be the real one, and another order would have others.", "The values leave out spin–orbit coupling.", "The remaining notes are on the crystal's structure and ground state.", "r²SCAN can choose the wrong magnetic order, or give one to a crystal that really has none."], "caution": "The crystal's structure or ground state is in some doubt; see the notes after the results.", "structure": {"cell": {"a": 5.804, "b": 5.827, "c": 5.994, "alpha": 100.96, "beta": 111.43, "gamma": 91.23}, "sites": [["Ni", "1a", 0, 0, 0], ["Ir", "1e", 0.5, 0.5, 0], ["Se", "2i", 0.064, 0.3397, 0.8804], ["Se", "2i", 0.3201, 0.8608, 0.8783], ["Se", "2i", 0.4401, 0.3436, 0.5656]], "relaxed_in": "r²SCAN", "starting_structure": "a calculated one from the Alexandria database"}, "values": {"is_altermagnet": false, "largest_spin_moment_within_a_sphere_μB": 0.17}, "ground_state": {"method": "r²SCAN", "program": "dft", "energy_above_hull_meV_per_atom": 65, "magnetic_order": "antiferromagnetic"}, "notes_on_the_results": {"notes": ["In the calculated order, spins are parallel out to 2.31 Å, and opposed in all of the Se3–Se3 pairs at 4.06 Å and in all at 4.96 Å. An element's sites are numbered as they come in the structure. The real crystal's pattern can be another.", "It isn't an altermagnet, since a translation takes one spin's atoms to the other's, which makes the two spins' bands the same at every k-point. None of the orders that were searched is one.", "The remaining notes are on the crystal's structure and ground state.", "The ground state's band edges weren't searched for again with spin–orbit coupling, so its gap with that may be too wide.", "In r²SCAN, a gap as narrow as this crystal's is often half the real one, or less."]}}